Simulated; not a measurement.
{"fragment": "AlHCp", "formula": "AlC5H6", "abbreviations": {"Cp": "cyclopentadienyl, C5H5"}, "face": "RuAl(110)", "about": "Part of a network of reactions for the thermal atomic layer deposition of RuAl on itself. The slab was cut from the crystal at rev-vdW-DF2's lattice (a = 2.993 Å), and is 6.3 Å thick, with its lowest 50% of atoms held and Al and Ru outermost. In rev-vdW-DF2 its surface energy is 42% above that of the lowest face that was tried, (100), at chemical potentials midway between those of the film's equilibria with its two neighbouring solids. In rev-vdW-DF2's tests of this slab with Cl, CO and an adatom, a finer k-mesh than the energies' moved an energy of adsorption by up to 0.007 eV (0.4%), a wider cell (where the site was the same) by 0.01 eV (0.6%), and more held layers by 0.05 eV (2.7%), where the percentages are of those energies' mean size. The clean slab has no moment in rev-vdW-DF2, but r²SCAN+rVV10 has a magnetic state that is 1 meV an atom lower, which isn't used.", "method": "Plane-wave PAW DFT. rev-vdW-DF2 made the structures and vibrations, from starts that learned potentials proposed, and r²SCAN+rVV10, optB88-vdW and RPBE are single points on those structures. optB88-vdW is close kin to rev-vdW-DF2, so their agreement shows little, and RPBE has no dispersion, so it binds large fragments too weakly. A star marks what is adsorbed. Each fragment is alone in its cell on a clean face, where a film that grows is crowded and rough. Energies are electronic, with no zero-point energy unless they say so. The slab is Al32Ru32, with its lowest 32 atoms held, in a cell of 1.01 nm² by 25 Å, with a dipole correction. Its k-mesh is 2×2 shifted for structures and 3×3 for energies, which are extrapolated from a Gaussian smearing of 0.2 eV. Each energy had a search for lower electronic states. rev-vdW-DF2's also tested for a magnet, and the other methods have spin only where it found one. Free molecules and solids were relaxed in rev-vdW-DF2 too, in cells and meshes of their own, and each method has one cutoff for them and the slab. Atoms count as bonded within 1.22 times the sum of their covalent radii plus 0.1 Å, and hollows of different stacking aren't told apart. Wavenumbers are with the slab held still, so by the reduced mass the stretch of a bond to one of its atoms is too low, by up to about half where that atom is much the lighter.", "search": "The learned potential PET-MAD relaxed 112 starts, which were made by docking it at random sites. It then tried 96 changes to the lowest. Another learned potential relaxed 144 more starts. DFT relaxed 5 of the proposed structures.", "known_errors": ["Against 9 binding energies of H, O and small molecules on Ru, Rh and Ir, derived from measurements, the mean absolute error was 0.33 eV (29% of the mean size) in rev-vdW-DF2, 0.49 (43%) in r²SCAN+rVV10, 0.33 (29%) in optB88-vdW and 0.29 (25%) in RPBE. In rev-vdW-DF2, all of them were too strong. RPBE's error is mostly that of NH₃ and two alkanes, which it binds too weakly or not at all. In rev-vdW-DF2, 7 differences between them of over 0.2 eV (0.61 on average) were 25% off, and 100% had the right sign. So rev-vdW-DF2 missed our pass mark (0.2 eV and 25%, with differences under 50% off and 85% right in sign). Trends between faces are barely tested. No measured case had a halogen, a precursor or a large ligand, or was on Mo or a compound.", "In all 26 whole reactions that were checked against tabulated enthalpies (of metal halides, carbonyls and RuO₄), all four methods put the way from the gaseous precursor to the film too far uphill, by a mean 1.6 to 1.9 eV a molecule (47% to 57% of the mean size). Their spread doesn't show this error, and how it's shared among the steps is unknown.", "A random 75 early fragments were searched again, about three times as hard and from another seed. In rev-vdW-DF2 that found a state over 0.1 eV lower (3% of a mean formation energy) in 6 of them, by at most 0.8 eV. The larger ones among them had had about 50 to 65 starts on PET-MAD, where later ones have 112."], "first_starts_that_became_something_else_on_PET-MAD": {"Al(Cp)* + H*": 72, "AlH(cyclo[CCHCHCHCH])* + H*": 2, "AlH* + (Cp)*": 2, "Al(cyclo[CCHCHCHCH])* + 2 H*": 1}, "formation_energy_eV": {"reaction": "Al(solid) + 5 CH4(g) → AlH(Cp)* + 7 H2(g)", "rev-vdW-DF2": 2.99, "r²SCAN+rVV10": 3.52, "optB88-vdW": 3.08, "RPBE": 5.06, "range": "2.07 eV, 57% of their mean size (0.53 eV without RPBE)", "signs": "agree"}, "in_rev-vdW-DF2": {"bonded": "Al to 1 Al and 2 Ru; C to 1 Ru (×4); H to 1 Ru", "bonds_to_the_slab_Å": {"Al1–Ru(s)": [2.44, 2.46], "Al1–Al(s)": [2.57], "C2–Ru(s)": [2.23], "C4–Ru(s)": [2.23], "C6–Ru(s)": [2.33], "C10–Ru(s)": [2.34], "H12–Ru(s)": [1.69]}, "own_bonds_Å": {"C2–C4": 1.48, "C4–C6": 1.43, "Al1–C8": 2.06, "C6–C8": 1.53, "C2–C10": 1.43, "C8–C10": 1.53, "Al1–H12": 1.95}, "bader_charge_e": 0.22, "bader_charges_e": {"Al1": 1.64, "C2": -0.14, "C4": -0.14, "C6": -0.14, "C8": -0.6, "C10": -0.14}, "work_function_eV": {"clean": 4.91, "with_it": 4.15}, "d_band_centre_of_the_bonded_atoms_when_clean_eV": -0.83, "largest_move_of_a_slab_atom_Å": 0.19, "wavenumbers_cm-1": "125 129 161 203 230 257 299 307 325 384 554 563 703 721 729 771 776 845 884 900 944 956 984 1027 1038 1132 1214 1289 1302 1351 1659 2833 3057 3066 3079 3083", "poses_and_their_eV_above_it_on_the_structures_mesh": [["Al to 1 Al and 2 Ru; C to 1 Ru (×4); H to 1 Ru", 0.0], ["Al to 2 Al and 2 Ru; C to 2 Ru; H to 1 Ru (×2); C to 1 Ru", 0.38]], "structure_Å": "Al1 0.00 0.00 1.82; C2 3.00 -2.96 2.20; H3 3.38 -3.91 2.59; C4 3.83 -1.74 2.20; H5 4.85 -1.75 2.60; C6 2.97 -0.60 2.29; H7 3.32 0.34 2.72; C8 1.56 -1.08 2.62; H9 1.45 -1.01 3.73; C10 1.63 -2.57 2.30; H11 0.87 -3.24 2.72; H12 0.98 1.68 1.67; Al(s) 1.34 -0.88 -0.18; Ru(s) -1.35 -0.91 0.00; Ru(s) 0.46 1.66 0.07; Ru(s) 2.19 -3.29 0.14; Ru(s) 3.88 -0.84 0.16"}, "doubts": ["Some of these results are doubtful; see the notes after them."], "notes_on_the_results": {"doubts": ["It has a ring that lies on the slab, and holds its Al by only one carbon, so it's well on the way to splitting.", "In DFT 3 of its 5 starts didn't stay whole, and the lowest of those became Al(Cp)* + H*, so this minimum may be a high and short-lived one, whose energy is no guide to how strongly the face binds it."]}, "run_times": ["a search for a fragment's poses with the learned potential PET-MAD (76 atoms): 854 s on 16 vCPUs (Intel Xeon).", "relaxations with a learned potential, and not DFT (76 atoms): 10 s on one shared H100.", "rev-vdW-DF2 relaxation of a slab, 6 runs (64 to 76 atoms): 22 to 256 s each on 16 vCPUs (AMD EPYC, Intel Xeon).", "rev-vdW-DF2 single point on a slab, with a search for lower electronic states, 3 runs (64 to 76 atoms): 15 to 615 s each on 16 vCPUs (AMD EPYC, Intel Xeon).", "r²SCAN+rVV10 single point on a slab, with a search for lower electronic states, 2 runs (64 to 76 atoms): 202 to 296 s each on 16 vCPUs (Intel Xeon).", "optB88-vdW single point on a slab, with a search for lower electronic states, 2 runs (64 to 76 atoms): 29 to 34 s each on 16 vCPUs (AMD EPYC).", "RPBE single point on a slab, with a search for lower electronic states, 2 runs (64 to 76 atoms): 24 to 34 s each on 16 vCPUs (AMD EPYC, Intel Xeon).", "rev-vdW-DF2 force constants of an adsorbate by finite differences in the DFT code, 2 runs (76 atoms): 317 to 318 s each on 16 vCPUs (AMD EPYC)."]}